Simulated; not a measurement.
{"formula": "InGa3O6", "space_group": "P-1", "property": "point defect", "of": {"defect": "Mg on Ga's site", "site": ["Ga", "2i", 0.4222, 0.6883, 0.8169]}, "method": {"name": "r²SCAN supercell at one k-point, searched from several starting structures in PBEsol, relaxed in VASP, given its energies by single points in our DFT code, corrected for its size, and set against HSE06's band edges", "program": "VASP 6.6.1 for the supercells' structures, with our DFT code for their energies, our DFT code for the band edges and the permittivity, and pydefect 0.10.1 for the correction", "known_error": "Twenty-four acceptors' levels were 0.26 eV from measured ones on average, and mostly too deep, and localised holes were up to 0.8 eV too deep; formation energies were 0.5 eV off for Schottky and Frenkel pairs, nearly all in halides, and a like calculation of neutral oxygen vacancies was 0.8 eV off. All those tests but the oxygen vacancies' had VASP's energies for the supercells, and not our DFT code's. The cells weren't relaxed again in our DFT code, which would usually change the energies only slightly. A capture's relaxation and emission peak are more sensitive to that."}, "notes": ["Charges from +1 to −1 were calculated, in a supercell of 80 atoms whose images lie 9.7 Å apart. There, at one mean-value k-point, away from Γ, VASP relaxed nine defect structures with PBEsol, and then, with r²SCAN, the best at each charge that the defect held. A relaxation stops, often at its first step in the second functional, once it is predicted to gain under 4 meV more in the first or 8 meV in the second, and that gain is counted. One that runs out of steps may have up to 50 meV left. The size correction (after Kumagai and Oba) uses a static permittivity of 9.4 to 12.1 by axis. Of three sites it is on the one that is lowest at a charge of −1, by 0.23 and 0.27 eV in PBEsol. Its other charges were started only there, and on another site its levels may differ.", "This Mg has no valence electron left to give once the defect's charge is −1, so at +1 the further holes are on the host's atoms, some of which may have formed a new bond. Only the nearest neighbours are listed, so longer bonds may be left out. HSE06 often makes so wide a gap too narrow, by a few tenths of an eV or, in the widest, by over 2 eV, so levels may lie further from one edge or both than is given, and one just inside the true gap may be missed. The edges' error also passes into the formation energies of charged states, and of those with a shallow or localised carrier.", "The remaining notes are on the crystal's structure and ground state.", "The gap in r²SCAN is typically 20 to 30% too narrow, by our tests."], "structure": {"cell": {"a": 6.289, "b": 6.498, "c": 6.677, "alpha": 72, "beta": 61.95, "gamma": 75.79}, "sites": [["In", "2i", 0.0768, 0.3118, 0.195], ["Ga", "2i", 0.1081, 0.1729, 0.7089], ["Ga", "2i", 0.4052, 0.8117, 0.2941], ["Ga", "2i", 0.4222, 0.6883, 0.8169], ["O", "2i", 0.0628, 0.6664, 0.0614], ["O", "2i", 0.1295, 0.9665, 0.2635], ["O", "2i", 0.2392, 0.3233, 0.4042], ["O", "2i", 0.3013, 0.6778, 0.6035], ["O", "2i", 0.3683, 0.0101, 0.7688], ["O", "2i", 0.4555, 0.3527, 0.9321]], "relaxed_in": "r²SCAN", "starting_structure": "an ordered model of a disordered alloy, made by putting other elements into a structure from the Materials Project or the Crystallography Open Database and relaxing it with the learned potential PET-OMat"}, "values": {"host_band_gap_eV": 3.76, "stable_charges": [1, 0, -1], "transition_levels": [{"charges": "+1/0", "above_valence_band_eV": null, "below_conduction_band_eV": null}, {"charges": "0/-1", "above_valence_band_eV": 1.27, "below_conduction_band_eV": 2.49, "kind": "hole localised at the defect"}], "formation_energy_with_fermi_level_at_valence_band_top_eV": {"+1": null, "0": 1.91, "-1": 3.18}, "formation_energy_with_fermi_level_in_mid_gap_eV": 1.3, "growth_for_these_energies": {"favours_the_defect": "most", "chemical_potentials_from_elements_at_0_K_eV": {"Mg": -5.21, "Ga": -3.57}, "in_equilibrium_with": ["the phases into which the crystal would decompose, in its place", "O₂ gas at 1000 K and 1 bar", "solid InGaO₃ from the Materials Project", "solid MgGa₂O₄ from OQMD"]}, "unpaired_electrons": {"+1": null, "0": 1, "-1": 0}, "capture_of_a_carrier": {"charge_before": 0, "captures": "electron", "zero_phonon_line_eV": 2.49, "relaxation_energy_eV": 1.04, "mean_phonon_energy_meV": 53, "huang_rhys_factor": 19.5, "classical_barrier_to_nonradiative_capture_eV": 0.51, "emission_peak_if_radiative_eV": 1.45, "emission_width_at_300_K_eV": 0.63}}, "ground_state": {"method": "r²SCAN", "program": "our DFT code", "energy_above_hull_meV_per_atom": 12, "magnetic_order": "none"}, "notes_on_the_results": {"notes": ["Aligned by the mean electrostatic potential, HSE06's valence-band top lies 0.84 eV below r²SCAN's, and its conduction-band bottom 0.29 eV above r²SCAN's, whose gap is 2.63 eV with the supercell's settings. Unless it is said below, a deep level stays put while those edges move, so its depth changes by that edge's shift.", "The formation energies and levels are from single points in our DFT code with r²SCAN, at the same k-point, on the structures that VASP relaxed: the perfect cell's and the defect's at charges of +1, 0 and −1, and also as the trapped hole distorts it. The elements' energies are our DFT code's too, as the chemical potentials are. The structures, the spins, the orbitals that decide which states count and the relaxation that follows a capture are VASP's. So are r²SCAN's own gap and band edges above, and the energy by which the perfect crystal traps a carrier, which therefore compares only roughly with the energies here.", "The level (+1/0) isn't settled, since if the localised hole comes out too deep, it comes out too near the valence band. At the level (0/−1) the hole is localised on a single O (one with 1 Ga, 1 In and 1 Mg neighbours). Its energy is taken from the orbital that it empties, in the distorted cell with that orbital filled, since r²SCAN would spread it out, and moves with the valence-band top from r²SCAN to HSE06.", "At a charge of −1, it has 6 O at 2.00 to 2.15 Å, where Ga had 6 O at 1.93 to 2.08 Å. At a charge of +1, it has 6 O at 1.99 to 2.16 Å, where Ga had 6 O at 1.93 to 2.08 Å, and lies 0.3 Å off the site, and 2 O atoms have moved 0.7 Å off their sites. At a charge of 0 the defect has the localised hole. 79% of its orbital is on one O. The O's bond to Ga, of 1.80 Å, lengthens by 0.09 Å, its bond to Mg, of 2.00 Å, lengthens by 0.10 Å, and its bond to In, of 2.07 Å, lengthens by 0.14 Å.", "These energies put the crystal 12 meV per atom above its competing phases of other formulas, which is within the functional's error, so it is taken as level with them, which narrows the chemical potentials' range or fixes them.", "At a charge of 0 the defect can capture an electron from the conduction-band bottom, which frees 2.49 eV. The atoms then move, by 2.4 amu^½ Å in mass-weighted distance, and give 1.04 eV to phonons, so the emission peaks at 1.45 eV. Of that relaxation, 0.34 eV is the correction for the cell's size, mostly for the ions' polarisation beyond it. The motion and its forces are only those within the cell. By the forces that set off that motion, the phonons' mean energy is 53 meV, and so the Huang–Rhys factor is 19. That makes the band 0.55 eV wide at half its height in the cold, and 0.63 eV at 300 K. The two states' parabolas cross 0.51 eV up, which is the classical barrier to capture without light. Any error in HSE06's gap passes into these energies. Stiff modes rule the phonons' mean energy, so the Huang–Rhys factor is a lower bound. In our tests in GaN, this method's emission peaks were 0.15 to 0.9 eV too low.", "By this method a hole also traps itself in the perfect crystal, by 0.55 eV, so no more than the rest of its depth binds it to the defect.", "O₂ is taken as no richer than at 1000 K and 1 bar, and all else is at 0 K. With the Fermi level less than 0.58 eV below the conduction-band bottom its energy is below zero, so it would form until it had pushed the Fermi level back.", "With two or more holes, this defect may have a lower structure than the search found, since two O atoms can then bond, and not every pair was tried. So the values that this is likeliest to change aren't given, and the others are for the structures that were found."]}, "run_times": {"this_property": ["Our DFT code, r²SCAN single point, 6 runs: from 10 s (20 atoms, 48 k-points) to 73 s (80 atoms, 1 k-point, spin-polarised) on 4 vCPUs, summing to 3.8 min.", "Our DFT code, HSE06 single point with band energies (20 atoms, 48 k-points, bands at 3 k-points): 2.9 min on 16 vCPUs (AMD EPYC).", "Our DFT code, r²SCAN single point with band energies (20 atoms, 100 k-points, bands at 4 k-points): 9 s on 16 vCPUs (AMD EPYC).", "Our DFT code, r²SCAN single point with band energies (20 atoms, 100 k-points, bands at 14 k-points): 56 s on 4 vCPUs (Intel Xeon).", "Our DFT code, r²SCAN DFPT Γ-point phonons, permittivity and Born charges with their ground state (20 atoms, 80 k-points, 80-point k-mesh for the density and further k-points of its own for the field's response): 2.5 min on 16 vCPUs (AMD EPYC).", "pydefect, finite-size charge corrections, 18 runs: 2 to 3 s each on 4 vCPUs (AMD EPYC), summing to 45 s.", "Its runs, timed or not, include those on the perfect crystal, and any on an element, but not those behind its hull of competing phases."]}}